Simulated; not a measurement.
{"formula": "C6H3ClF3NO", "space_group": "P2_1/c", "property": "band gap", "method": {"name": "HSE06, without phonons or spin–orbit coupling, but for the values that name the coupling", "program": "dft", "known_error": "In our tests on crystals of molecules or rare-gas atoms, HSE06's gap was 2 to 4.6 eV narrower than our G₀W₀'s and 3.8 narrower than one measured band gap, though 0.3 above one edge of absorption."}, "notes": ["Coordinates of k are in the reciprocal axes of the conventional cell."], "values": {"band_gap_eV": 4.05, "gap_type": "indirect, but nearly direct", "valence_top_at": "zone-boundary point k = (0.5, 0, 0)", "conduction_bottom_at": "Γ", "least_direct_gap_eV": 4.06, "least_direct_gap_at": "zone-boundary point k = (0.5, 0, 0)", "band_gap_with_spin_orbit_eV": 4.05}, "structure": {"cell": {"a": 10.637, "b": 8.342, "c": 7.792, "beta": 101.7}, "sites": [["C", "4e", 0.0925, 0.1161, 0.3733], ["C", "4e", 0.1954, 0.1961, 0.4914], ["C", "4e", 0.2001, 0.6328, 0.9731], ["C", "4e", 0.2925, 0.1134, 0.5955], ["C", "4e", 0.2953, 0.5554, 0.0867], ["C", "4e", 0.4033, 0.6459, 0.1953], ["H", "4e", 0.0374, 0.615, 0.7885], ["H", "4e", 0.1945, 0.7613, 0.9561], ["H", "4e", 0.367, 0.1773, 0.6847], ["O", "4e", 0.0006, 0.6817, 0.2211], ["N", "4e", 0.1049, 0.5487, 0.8729], ["Cl", "4e", 0.1886, 0.0981, 0.9941], ["F", "4e", 0.3787, 0.696, 0.7001], ["F", "4e", 0.4313, 0.5934, 0.3621], ["F", "4e", 0.4865, 0.1313, 0.366]], "relaxed_in": "r²SCAN+rVV10", "starting_structure": "a measured one from the Crystallography Open Database"}, "ground_state": {"method": "r²SCAN+rVV10", "program": "dft", "energy_above_hull_meV_per_atom": 199, "band_gap_eV": 3.23, "magnetic_order": "none"}, "notes_on_the_results": {"notes": ["Spin–orbit coupling doesn't change the gap in r²SCAN on this structure, and so is taken not to change HSE06's.", "The remaining notes are on the crystal's structure and ground state.", "Its volume ends 6% smaller than in the measured structure from which it began. The calculation leaves out thermal and zero-point expansion."]}, "run_times": {"this_property": ["HSE06 single point with band energies (60 atoms, 12 k-points, bands at 7 k-points): 52 s on 32 vCPUs (Intel Xeon).", "r²SCAN single point, 2 runs (60 atoms): 9 s (60 k-points) and 25 s (18 k-points) on 16 vCPUs.", "r²SCAN single point with band energies, 2 runs (60 atoms, 18 k-points): 36 s (bands at 50 k-points) and 38 s (bands at 68 k-points) on 16 vCPUs (Intel Xeon).", "r²SCAN+SOC single point with band energies (60 atoms, 18 k-points, with a search for the band edges over many further k-points): 17 s on 16 vCPUs (AMD EPYC).", "Together these used 61 vCPU-minutes.", "Of these, the runs added for a study of the band edges with spin–orbit coupling (methods run: r²SCAN, r²SCAN+SOC) used 33 vCPU-minutes.", "A calculation may also rest on runs that weren't added for it."]}}